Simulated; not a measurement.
{"formula": "Mg2Pd5Si", "space_group": "Pbam", "property": "band gap", "method": {"name": "HSE06, without phonons or spin–orbit coupling", "program": "dft", "known_error": "In our tests HSE06 closed several narrow gaps, of up to 0.3 eV, and an optical one of 0.75 eV. A zero can also be false where the real crystal has a lower symmetry."}, "values": {"band_gap_eV": 0.0}, "structure": {"cell": {"a": 5.433, "b": 10.541, "c": 4.081}, "sites": [["Mg", "4g", 0.1637, 0.1434, 0], ["Pd", "2b", 0, 0, 0.5], ["Pd", "4g", 0.1783, 0.3995, 0], ["Pd", "4h", 0.0778, 0.7323, 0.5], ["Si", "2d", 0, 0.5, 0.5]], "relaxed_in": "r²SCAN", "starting_structure": "a calculated one from the Alexandria database"}, "ground_state": {"method": "r²SCAN", "program": "dft", "energy_above_hull_meV_per_atom": 0, "band_gap_eV": 0.0, "magnetic_order": "none"}, "run_times": {"this_property": ["HSE06 single point with band energies (16 atoms, 64 k-points, bands at 8 k-points): 43 s on 16 vCPUs (Intel Xeon)."]}}